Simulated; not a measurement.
{"formula": "Al2O3", "crystal": "Al2O3", "space_group": "R-3c", "property": "how much a point defect lowers the lattice thermal conductivity", "of": {"defect": "C between the atoms", "charge": -2, "unpaired_electrons": 0, "masses_amu": {"C": 12.0}, "1e20_per_cm3_as_percent_of_the_atoms": 0.085}, "series": ["Defects between the atoms in Al2O3, at a charge of −2, as scatterers of heat", "C between the atoms in Al2O3, at each charge, as a scatterer of heat", "C between the atoms in different crystals, at a charge of −2, as a scatterer of heat"], "method": {"programs": "VASP 6.6.1 for the forces, phono3py 4.13 for three-phonon scattering and the Boltzmann equation, FourPhonon 1.3 for four-phonon scattering, and our own scripts for the sum over the three lowest branches, isotope scattering (by Tamura's formula), relaxations, force constants and T-matrix", "steps": ["The defect's spin and starting structure were taken from a separate search of ours in VASP, among several structures. By that search's energies in r²SCAN, set against HSE06's band edges, this is its stable charge for Fermi levels from 5.61 to 6.24 eV above the valence-band top, in a gap of 8.11 eV.", "It was relaxed in r²SCAN in supercells of 80 and 160 sites, and from r²SCAN's structure in HSE06 and in PBEsol in 80, each at that method's own lattice constants, in a uniform background charge. Its distances and stretching constants are given for the large supercell in r²SCAN, and for the small one in the other two.", "In each of those, force constants were calculated for the guest and its first neighbours, and for any far-moved or spin-bearing atoms and their neighbours, by moves of ±0.02 Å, with symmetry used for equivalent atoms. In r²SCAN's small supercell that was done for the nearest 23 atoms, out to about the second neighbours, and every method takes the outer ones' part from there. HSE06 and PBEsol take the change from the small supercell to the large one from r²SCAN. Further out, to about 8 Å, the change in the force constants comes from the defect's strain and the pure crystal's third-order constants.", "Each phonon's rate of scattering is the T-matrix's, which holds to all orders for one defect in an endless crystal (after Mingo and others, 2010). It's averaged over the defect's orientations, multiplied by the concentration, and added to the phonon's other rates. A rate that is given for a frequency is a weighted mean over the phonons within about 12% of it, each scaled to it as the fourth power (or within about 20% and as the square, for the pure crystal's). So near a sharp resonance it can be far from the rate at that very frequency. Mass and bonds interfere, so their separate parts don't add up to the whole. A resonance here is a frequency at which one scattering channel's phase shift rises through an odd multiple of π/2, where that channel scatters as strongly as it can. It may be sharp or very broad, and is counted only if the shift goes on by at least 0.1π before it falls back. The shifts are found with the crystal's spectrum smoothed over about 0.2% of its highest frequency, so a resonance that needs a sharper feature of that spectrum, such as a flat band's edge, isn't counted. In 200 tests on coarser grids of frequencies and wavevectors, 96% gave the same result within 3%. In the others the lowest resonance moved by up to 60%, or was found on only one grid.", "The pure crystal was relaxed in each method, at 0 K and with no thermal expansion. HSE06's was relaxed in r²SCAN with the hybrid's change in the forces and stress added, as found in a supercell of 80 atoms.", "Its harmonic force constants come from moving each atom by ±0.02 Å, in r²SCAN in a supercell of 160 atoms. HSE06's and PBEsol's are those, plus the method's own difference from r²SCAN in 80 atoms. Each supercell has one k-point, away from Γ, and a cutoff of 420 eV. The dipoles' long-range part has VASP's Born charges in PBEsol, and the electronic permittivity in r²SCAN from our DFT code. It's multiplied by 1.01 in HSE06 and 0.92 in PBEsol, as fitted to their distant force constants.", "Its third- and fourth-order constants were fitted to the forces in small, randomly shaken supercells, in r²SCAN and in PBEsol. HSE06 has no fit of its own. It takes r²SCAN's, with the third order multiplied by 0.99, the ratio of the two methods' cubic forces in one shaken supercell.", "The conductivity is the lattice's alone, with three-phonon, four-phonon and natural isotope scattering, and is a mean over directions unless one is named. Relaxation times were summed over a mesh of 2,535 wavevectors, except in the three lowest branches, which our own script summed over 6,000 distinct ones that crowd towards Γ. There the three- and four-phonon rates are interpolated, with the three-phonon ones near Γ calculated on meshes two and four times as fine. For longer waves than were calculated, both are taken to fall as the square of the frequency. What the full solution of the Boltzmann equation adds to the relaxation times' result was taken from a mesh of 441 wavevectors, and the tunnelling between branches was added."], "known_error": "This method missed our pass mark against measurements at 300 K. For 11 impurities that give few free carriers, r²SCAN's added thermal resistivity is typically off by a factor of 1.6, either way, where the mark was 1.5. The worst three are off by 2.5 to 3, and the conductivity itself typically by 22%. Of 21 pairs of their samples that differ clearly, 15 are in the right order. A twelfth impurity gave no result. No oxide or interstitial is in that check. It's much worse for dopants that give free carriers. For five in Si, 3C-SiC and GaN, the measured added resistivity is typically four times r²SCAN's, and can be far more, probably because the carriers' own scattering is left out. So these values aren't those of a crystal with that many free carriers. The change in the force constants is cut off beyond the nearest atoms, in every method alike. Against r²SCAN's own forces for a frozen sound wave, on ten dopants, that put the bonds' part of the scattering off by about 10% in the middle of the acoustic band, and by a typical factor of 1.5 (2.7 at worst) at the lowest frequencies tested, either way. Against published calculations of 12 defects, r²SCAN's added resistivity is within 40% for nine. For three shallow dopants it's about two to four times smaller than theirs, which we haven't explained."}, "results": {"r²SCAN": {"mean_conductivity_at_300_K_without_free_carriers_W_per_m_K": {"pure": 38.8, "1e17 per cm³": 38.8, "1e18 per cm³": 38.6, "1e19 per cm³": 36.9, "1e20 per cm³": 27.3, "1e21 per cm³": 12.9}, "defects_per_cm3_that_lower_it_by": {"a tenth": 2.2e+19, "half": 3.2e+20}, "with_1e20_defects_per_cm3": {"fall_at_300_K_percent": 30, "added_thermal_resistivity_at_300_K_m_K_per_kW": 11, "conductivity_at_300_K_with_part_of_the_scattering_W_per_m_K": {"the change of the bonds alone, as if the guest had no mass": 27.6}, "other_conductivities_W_per_m_K": {"across c, at 300 K": {"pure": 38.9, "with_defects": 27.6}, "along c, at 300 K": {"pure": 38.7, "with_defects": 26.8}, "at 200 K": {"pure": 76.0, "with_defects": 43.4}, "at 400 K": {"pure": 26.5, "with_defects": 20.7}, "at 600 K": {"pure": 16.7, "with_defects": 14.3}, "with boundaries that limit free paths to 20 nm, at 300 K": {"pure": 13.3, "with_defects": 10.3}, "with boundaries that limit free paths to 100 nm, at 300 K": {"pure": 22.5, "with_defects": 15.6}, "with boundaries that limit free paths to 1000 nm, at 300 K": {"pure": 32.2, "with_defects": 21.6}}, "below_which_half_of_the_heat_is_carried_by_relaxation_times_at_300_K": {"frequency_THz": {"pure": 5.1}, "free_path_nm": {"pure": 53}}, "mean_scattering_rates_of_phonons_at_300_K_per_ns": {"2 THz": {"by_the_defects": 2.5, "by_their_bonds_alone": 2.5, "in_the_pure_crystal": 33}, "3 THz": {"by_the_defects": 22, "by_their_bonds_alone": 21, "in_the_pure_crystal": 75}, "4 THz": {"by_the_defects": 200, "by_their_bonds_alone": 190, "in_the_pure_crystal": 130}, "6 THz": {"by_the_defects": 210, "by_their_bonds_alone": 210, "in_the_pure_crystal": 260}, "8 THz": {"by_the_defects": 190, "by_their_bonds_alone": 190, "in_the_pure_crystal": 360}, "12 THz": {"by_the_defects": 210, "by_their_bonds_alone": 210, "in_the_pure_crystal": 350}}}, "lowest_resonance": {"frequency_THz": 3.9}, "the_guest's_neighbours": [{"to": "1 O", "distance_Å": 1.52, "stretching_constant_eV_per_Å2": 18.9}, {"to": "1 Al", "distance_Å": 1.87, "stretching_constant_eV_per_Å2": 16.3}, {"to": "2 Al", "distance_Å": 1.96, "stretching_constant_eV_per_Å2": 9.5}, {"to": "1 Al", "distance_Å": 1.98, "stretching_constant_eV_per_Å2": 6.9}], "principal_stiffnesses_against_moving_that_atom_alone_eV_per_Å2": {"C": [19.7, 29.4, 36.4]}}, "HSE06": {"mean_conductivity_at_300_K_without_free_carriers_W_per_m_K": {"pure": 36.7, "1e17 per cm³": 36.7, "1e18 per cm³": 36.5, "1e19 per cm³": 34.9, "1e20 per cm³": 26.0, "1e21 per cm³": 12.3}, "defects_per_cm3_that_lower_it_by": {"a tenth": 2.2e+19, "half": 3.3e+20}, "with_1e20_defects_per_cm3": {"fall_at_300_K_percent": 29, "added_thermal_resistivity_at_300_K_m_K_per_kW": 11, "conductivity_at_300_K_with_part_of_the_scattering_W_per_m_K": {"the change of the bonds alone, as if the guest had no mass": 26.2}, "other_conductivities_W_per_m_K": {"across c, at 300 K": {"pure": 36.7, "with_defects": 26.2}, "along c, at 300 K": {"pure": 36.6, "with_defects": 25.5}, "at 200 K": {"pure": 71.3, "with_defects": 41.0}, "at 400 K": {"pure": 25.2, "with_defects": 19.7}, "at 600 K": {"pure": 15.9, "with_defects": 13.7}, "with boundaries that limit free paths to 20 nm, at 300 K": {"pure": 12.9, "with_defects": 10.1}, "with boundaries that limit free paths to 100 nm, at 300 K": {"pure": 21.5, "with_defects": 15.0}, "with boundaries that limit free paths to 1000 nm, at 300 K": {"pure": 30.5, "with_defects": 20.6}}, "below_which_half_of_the_heat_is_carried_by_relaxation_times_at_300_K": {"frequency_THz": {"pure": 5.1}, "free_path_nm": {"pure": 51}}, "mean_scattering_rates_of_phonons_at_300_K_per_ns": {"2 THz": {"by_the_defects": 2.8, "by_their_bonds_alone": 2.7, "in_the_pure_crystal": 35}, "3 THz": {"by_the_defects": 25, "by_their_bonds_alone": 24, "in_the_pure_crystal": 80}, "4 THz": {"by_the_defects": 200, "by_their_bonds_alone": 190, "in_the_pure_crystal": 140}, "6 THz": {"by_the_defects": 210, "by_their_bonds_alone": 210, "in_the_pure_crystal": 280}, "8 THz": {"by_the_defects": 190, "by_their_bonds_alone": 190, "in_the_pure_crystal": 380}, "12 THz": {"by_the_defects": 220, "by_their_bonds_alone": 220, "in_the_pure_crystal": 380}}}, "lowest_resonance": {"frequency_THz": 3.9}, "the_guest's_neighbours": [{"to": "1 O", "distance_Å": 1.5, "stretching_constant_eV_per_Å2": 21.2}, {"to": "1 Al", "distance_Å": 1.87, "stretching_constant_eV_per_Å2": 16.3}, {"to": "1 Al", "distance_Å": 1.95, "stretching_constant_eV_per_Å2": 10.2}, {"to": "1 Al", "distance_Å": 1.97, "stretching_constant_eV_per_Å2": 8.8}, {"to": "1 Al", "distance_Å": 1.98, "stretching_constant_eV_per_Å2": 6.7}], "principal_stiffnesses_against_moving_that_atom_alone_eV_per_Å2": {"C": [20.2, 30.9, 36.3]}}}, "agreement": "At 300 K, 1e20 of these defects per cm³ lower the mean conductivity by 30% in r²SCAN and 29% in HSE06. So the methods agree closely on the added resistivity, whose largest value is 1.04 times the smallest. The lowest resonance is at 3.9 THz in r²SCAN and 3.9 THz in HSE06.", "structure": {"host": {"cell_in_Å": {"r²SCAN": {"a": 4.754, "c": 12.98}, "HSE06": {"a": 4.751, "c": 12.973}, "PBEsol": {"a": 4.773, "c": 13.008}}, "sites_in_r²SCAN": [["Al", "12c", 0.0, 0.0, 0.1482], ["O", "18e", 0.3063, 0.0, 0.25]], "starting_structure": "a measured one from the Crystallography Open Database"}, "the_guest's_place_in_r²SCAN_as_fractions_of_the_cell": [0.316, 0.012, 0.243], "nearby_atoms_in_r²SCAN_in_Å_from_the_guest_with_x_along_a_and_y_in_the_plane_of_a_and_b": [["C", 0.0, 0.0, 0.0], ["O", 0.6, -1.18, -0.75], ["Al", 0.97, 1.41, -0.76], ["Al", -1.5, 0.05, -1.25], ["Al", -1.41, -0.14, 1.35], ["Al", 0.96, -1.47, 0.93], ["O", -2.29, 1.27, 0.08], ["O", -0.57, 1.38, -2.19], ["O", -2.28, -1.37, 0.09], ["O", -0.75, 1.43, 2.24], ["O", -0.55, -1.48, 2.33], ["O", 1.78, 0.22, -2.2], ["O", 1.69, -0.19, 2.32], ["O", -1.01, -1.5, -2.24], ["O", 0.17, 2.88, 0.08], ["O", 2.64, 1.24, 0.08], ["Al", 0.82, -1.33, -2.56], ["O", 2.74, -1.33, 0.19], ["O", 0.09, -3.13, 0.22]]}, "notes": {"on all the methods": ["These values are for this defect alone, spread at random, with no clusters or precipitates. The higher concentrations may be far more than the crystal can dissolve.", "A charged defect comes with free carriers or with other defects that balance its charge, and their own scattering is left out, as is any heat that carriers conduct. For a shallow dopant, the free carriers can scatter more than the dopant does.", "The charge's pull on the ions is included only within the supercell. In 16 tests in r²SCAN, carrying it on to 11 Å by Coulomb's law typically raised the added resistivity by about 10% (from −4 to +21%), so it's probably a little low here, unless other charges screen that pull. The rates at the lowest frequencies typically rose by half, and at most nearly threefold, while some others fell. In 56 more tests it moved the lowest resonance by over 10% in about a tenth, and at most by a factor of two.", "Spin–orbit coupling is left out.", "In r²SCAN, the added resistivity at 1e20 per cm³ changes by 0.31% without the finest mesh of wavevectors, by relaxation times, and by 8.3% if the second neighbours' own force constants come from the strain alone.", "One of the pure crystal's shear moduli can be found from its long waves in two ways, which elasticity requires to agree. As speeds of sound, they differ by 7% in r²SCAN, probably from errors in the supercell's most distant force constants. ", "The pure crystal's own force constants and scattering rates were calculated once beforehand, in 304 core-hours, which the runs below leave out.", "VASP prints its BRMIX warning once in a charged cell's first, rough run, since that starts from neutral atoms' density. That one is harmless."]}, "run_times": ["r²SCAN relaxation in VASP, 2 runs (81 to 161 atoms): 596 to 831 s each on 16 vCPUs (AMD EPYC, Intel Xeon).", "r²SCAN force constants in VASP, 10 runs (81 to 161 atoms): 1,187 to 2,414 s each on 16 vCPUs (AMD EPYC, Intel Xeon).", "the change in the force constants, and the supercell's stability, 8 runs: 1 to 3 s each on 4 vCPUs (AMD EPYC, Intel Xeon).", "the T-matrix, and the Boltzmann equation in phono3py, 3 runs: 199 to 283 s each on 16 vCPUs (AMD EPYC, Intel Xeon).", "the scattering's phase shifts, for any resonances, 3 runs: 69 to 76 s each on 16 vCPUs (Intel Xeon).", "HSE06 relaxation in VASP (81 atoms): 627 s on 16 vCPUs (Intel Xeon).", "HSE06 force constants in VASP, 5 runs (81 atoms): 1,226 to 3,589 s each on 16 vCPUs (AMD EPYC, Intel Xeon).", "PBEsol relaxation in VASP (81 atoms): 255 s on 16 vCPUs (AMD EPYC).", "PBEsol force constants in VASP (81 atoms): 1,081 s on 16 vCPUs (AMD EPYC)."]}